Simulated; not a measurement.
{"formula": "YScIrO6", "space_group": "P-31c", "property": "effective masses", "method": {"name": "r²SCAN without spin–orbit coupling or phonons, as the bare bands' conductivity masses, averaged over each edge's carriers at 300 K", "program": "The DFT code and BoltzTraP2 26.3.1", "known_error": "We have no test on magnets or on bands as narrow as its holes', whose masses depend strongly on the functional, and whose real carriers often hop as small polarons."}, "notes": ["A carrier's mass is the harmonic mean over directions.", "The distance to the next band is the least at one k-point, among the states within 0.1 eV of the edge.", "The masses are averaged over magnetic domains.", "Spin–orbit coupling on its heavy atoms can change the masses markedly.", "The moments are held in their order, which a real crystal may have lost at 300 K. Another order, even of nearly the same energy, can halve or double a heavy mass.", "The remaining notes are on the crystal's structure and ground state.", "With spin–orbit coupling a gap in r²SCAN is usually too narrow, so it needn't be nearer the real one than the gap without.", "The magnetic orders were compared without spin–orbit coupling, which is strong on Ir, and can change which is lowest.", "r²SCAN can choose the wrong magnetic order, or give one to a crystal that really has none."], "caution": "Some of these results are doubtful; see the notes after them.", "values": {"electron_mass_mₑ": 1.4, "electron_masses_by_direction_mₑ": {"in the ab plane": 1.3, "along c": 1.6}, "electron_density_of_states_mass_mₑ": 1.3, "effective_density_of_conduction_states_at_300_K_per_cm3": 3.7e+19, "distance_to_the_next_conduction_band_of_its_spin_eV": 0.18, "hole_mass_mₑ": 3.8, "hole_masses_by_direction_mₑ": {"in the ab plane": 3.5, "along c": 4.3}, "hole_density_of_states_mass_mₑ": 3.5, "effective_density_of_valence_states_at_300_K_per_cm3": 1.7e+20, "distance_to_the_next_valence_band_of_its_spin_eV": 0.0}, "structure": {"cell": {"a": 5.24, "c": 9.632}, "sites": [["Y", "2b", 0, 0, 0], ["Sc", "2c", "1/3", "2/3", 0.25], ["Ir", "2d", "2/3", "1/3", 0.25], ["O", "12i", 0.0241, 0.3661, 0.638]], "relaxed_in": "r²SCAN", "starting_structure": "a calculated one from the Alexandria database"}, "ground_state": {"method": "r²SCAN", "program": "dft", "energy_above_hull_meV_per_atom": 29, "magnetic_order": "antiferromagnetic", "kind_of_order_is_decided_in_this_method": false}, "notes_on_the_results": {"notes": ["The gap of these bands, 0.56 eV, is well under HSE06's, 1.73, but HSE06 can overstate the gaps of such compounds, so either may be the nearer.", "The real crystal may be a metal, without these band edges.", "The magnetic cell is twice as large as the crystal's primitive cell. That folds the bands, so the next band can be the same one, brought from another wavevector.", "The remaining notes are on the crystal's structure and ground state.", "The magnetic order is undecided, since the states that were compared may fill their orbitals differently.", "The ground state's band edges weren't searched for again with spin–orbit coupling, so its gap with that may be too wide.", "Without a U, the gap in r²SCAN of a compound with moments on an open d shell can be several times too narrow."]}, "run_times": {"this_property": ["r²SCAN single point with band energies, 5 runs (36 atoms, 90 k-points, spin-polarised): from 51 s (bands at 46 k-points) to 2.4 min (bands at 320 k-points) on 16 vCPUs (AMD EPYC), summing to 9.0 min.", "BoltzTraP2, band interpolation and Boltzmann transport (36 atoms, 20 bands, 527 irreducible k-points): 9 s on 4 vCPUs (AMD EPYC).", "Together these used 2.4 vCPU-hours."]}}